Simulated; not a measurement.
{"series": "Core levels of the products of the adsorption of Ta(NMe2)5 on bare silicides and aluminides", "what_changes": "the compound", "about": "These values are gathered from the members' own records, and the series may have further members that aren't given here. A pair of members is compared in the methods that have both. The methods disagree on it if two put it in opposite orders, each by more than any stated margin, and it's otherwise too close to tell if one is within that margin. Signs are counted likewise. A percentage is null where the mean size is within the margin. Agreement between methods doesn't show that they're right.", "quantities": [{"quantity": "Ta 4f7/2 binding energy from the Fermi level, in eV", "methods_and_checks": ["Plane-wave PAW DFT in VASP 6.6.1, as the difference of total energies with and without a core hole, corrected on a surface for the hole's periodic images. Each functional takes the same structure, which r²SCAN+rVV10 in our DFT code relaxed, mostly from a learned potential's proposal. Each element's binding energies are tied to one measured line, so the functionals' agreement on their size shows little, and it's their changes between members that test them. The runs have a frozen core, and on our test molecules r²SCAN's 2p shifts of Al, Si, P and S were on average 6 to 7% larger than all-electron PySCF's, by up to 0.6 eV, and some metals' were off by as large a share or more. A small shift whose initial- and final-state parts nearly cancel can be off by a larger one. A member with unlike atoms of an element gives the sort that its note names. Unless the quantity names an element, that atom can be of another element from one member to the next, as the one that binds comes first. Outside metals each face has its own zero, its vacuum level, so a change of binding energy between faces includes that of their potentials, and spectra wouldn't show it as it stands. Members can differ in their site and coverage, and their own records have the known errors."], "members": [{"member": "bare C54-TiSi₂(001)", "note": "4f7/2 of Ta in C8H24N4Ta, bonded to 4 N, and to 2 Si of the surface; its sort is unchecked against measurements", "r²SCAN": 23.66, "RPBE": 23.45, "PBEsol": 23.36}, {"member": "bare CoSi₂(111), ending in a Si–Co–Si trilayer", "note": "4f7/2 of Ta in C8H24N4Ta, bonded to 4 N, and to Co and Si of the surface; its sort is unchecked against measurements", "r²SCAN": 24.23, "RPBE": 23.97, "PBEsol": 23.88}, {"member": "bare NiSi(010), in the setting Pnma, whose b is the shortest axis", "note": "4f7/2 of Ta in C8H24N4Ta, bonded to 4 N, and to 2 Ni of the surface; its sort is unchecked against measurements", "r²SCAN": 24.29, "RPBE": 24.07, "PBEsol": 23.98}, {"member": "bare RuAl(110)", "note": "4f7/2 of Ta in C8H24N4Ta, bonded to 4 N, and to 2 Ru and 2 Al of the surface; its sort is unchecked against measurements", "r²SCAN": 23.96, "RPBE": 23.73, "PBEsol": 23.63}], "agreement": {"margin": 0.1, "all methods": {"on_each_member's_sign": {"agree": 4, "disagree": 0}, "on_each_pair's_order": {"agree": 5, "disagree": 0, "too_close_to_tell": 1}}, "RPBE against r²SCAN": {"on_each_member's_sign": {"agree": 4, "disagree": 0}, "on_each_pair's_order": {"agree": 5, "disagree": 0, "too_close_to_tell": 1}, "mean_difference": -0.23, "mean_absolute_difference_as_percent_of_the_mean_size": 1.0, "mean_absolute_difference_in_changes_between_members_as_percent_of_their_mean_size": 7.4}, "PBEsol against r²SCAN": {"on_each_member's_sign": {"agree": 4, "disagree": 0}, "on_each_pair's_order": {"agree": 5, "disagree": 0, "too_close_to_tell": 1}, "mean_difference": -0.323, "mean_absolute_difference_as_percent_of_the_mean_size": 1.3, "mean_absolute_difference_in_changes_between_members_as_percent_of_their_mean_size": 7.9}}}, {"quantity": "shift from free Ta(NMe2)5's Ta bonded to 5 N, in eV", "methods_and_checks": ["Plane-wave PAW DFT in VASP 6.6.1, as the difference of total energies with and without a core hole, corrected on a surface for the hole's periodic images. Each functional takes the same structure, which r²SCAN+rVV10 in our DFT code relaxed, mostly from a learned potential's proposal. Each element's binding energies are tied to one measured line, so the functionals' agreement on their size shows little, and it's their changes between members that test them. The runs have a frozen core, and on our test molecules r²SCAN's 2p shifts of Al, Si, P and S were on average 6 to 7% larger than all-electron PySCF's, by up to 0.6 eV, and some metals' were off by as large a share or more. A small shift whose initial- and final-state parts nearly cancel can be off by a larger one. A member with unlike atoms of an element gives the sort that its note names. Unless the quantity names an element, that atom can be of another element from one member to the next, as the one that binds comes first. Outside metals each face has its own zero, its vacuum level, so a change of binding energy between faces includes that of their potentials, and spectra wouldn't show it as it stands. Members can differ in their site and coverage, and their own records have the known errors."], "members": [{"member": "bare C54-TiSi₂(001)", "note": "4f7/2 of Ta in C8H24N4Ta, bonded to 4 N, and to 2 Si of the surface; counted from free Ta(NMe2)5's Ta bonded to 5 N; its sort is unchecked against measurements", "r²SCAN": -1.95, "RPBE": -1.89, "PBEsol": -1.69}, {"member": "bare CoSi₂(111), ending in a Si–Co–Si trilayer", "note": "4f7/2 of Ta in C8H24N4Ta, bonded to 4 N, and to Co and Si of the surface; counted from free Ta(NMe2)5's Ta bonded to 5 N; its sort is unchecked against measurements", "r²SCAN": 0.14, "RPBE": 0.02, "PBEsol": 0.18}, {"member": "bare NiSi(010), in the setting Pnma, whose b is the shortest axis", "note": "4f7/2 of Ta in C8H24N4Ta, bonded to 4 N, and to 2 Ni of the surface; counted from free Ta(NMe2)5's Ta bonded to 5 N; its sort is unchecked against measurements", "r²SCAN": -0.36, "RPBE": -0.4, "PBEsol": -0.18}, {"member": "bare RuAl(110)", "note": "4f7/2 of Ta in C8H24N4Ta, bonded to 4 N, and to 2 Ru and 2 Al of the surface; counted from free Ta(NMe2)5's Ta bonded to 5 N; its sort is unchecked against measurements", "r²SCAN": -0.67, "RPBE": -0.7, "PBEsol": -0.47}], "agreement": {"margin": 0.1, "all methods": {"on_each_member's_sign": {"agree": 3, "disagree": 0, "too_close_to_tell": 1}, "on_each_pair's_order": {"agree": 6, "disagree": 0}}, "RPBE against r²SCAN": {"on_each_member's_sign": {"agree": 3, "disagree": 0, "too_close_to_tell": 1}, "on_each_pair's_order": {"agree": 6, "disagree": 0}, "mean_difference": -0.0325, "mean_absolute_difference_as_percent_of_the_mean_size": 8.0, "mean_absolute_difference_in_changes_between_members_as_percent_of_their_mean_size": 8.4}, "PBEsol against r²SCAN": {"on_each_member's_sign": {"agree": 4, "disagree": 0}, "on_each_pair's_order": {"agree": 6, "disagree": 0}, "mean_difference": 0.17, "mean_absolute_difference_as_percent_of_the_mean_size": 21.8, "mean_absolute_difference_in_changes_between_members_as_percent_of_their_mean_size": 10.3}}}, {"quantity": "N 1s binding energy from the Fermi level, in eV", "methods_and_checks": ["Plane-wave PAW DFT in VASP 6.6.1, as the difference of total energies with and without a core hole, corrected on a surface for the hole's periodic images. Each functional takes the same structure, which r²SCAN+rVV10 in our DFT code relaxed, mostly from a learned potential's proposal. Each element's binding energies are tied to one measured line, so the functionals' agreement on their size shows little, and it's their changes between members that test them. The runs have a frozen core, and on our test molecules r²SCAN's 2p shifts of Al, Si, P and S were on average 6 to 7% larger than all-electron PySCF's, by up to 0.6 eV, and some metals' were off by as large a share or more. A small shift whose initial- and final-state parts nearly cancel can be off by a larger one. A member with unlike atoms of an element gives the sort that its note names. Unless the quantity names an element, that atom can be of another element from one member to the next, as the one that binds comes first. Outside metals each face has its own zero, its vacuum level, so a change of binding energy between faces includes that of their potentials, and spectra wouldn't show it as it stands. Members can differ in their site and coverage, and their own records have the known errors."], "members": [{"member": "bare C54-TiSi₂(001)", "note": "1s of N in C2H6N, bonded to 2 C, and to Ti of the surface; its sort is unchecked against measurements", "r²SCAN": 397.64, "RPBE": 397.65, "PBEsol": 397.84}, {"member": "bare CoSi₂(111), ending in a Si–Co–Si trilayer", "note": "1s of N in C2H6N, bonded to 2 C, and to Si of the surface; its sort is unchecked against measurements", "r²SCAN": 398.01, "RPBE": 398.03, "PBEsol": 398.2}, {"member": "bare NiSi(010), in the setting Pnma, whose b is the shortest axis", "note": "1s of N in C2H6N, bonded to 2 C, and to Si and Ni of the surface; its sort is unchecked against measurements", "r²SCAN": 398.91, "RPBE": 398.92, "PBEsol": 399.08}, {"member": "bare RuAl(110)", "note": "1s of N in C2H5N, bonded to 2 C, and to Al and Ru of the surface; its sort is unchecked against measurements", "r²SCAN": 398.84, "RPBE": 398.86, "PBEsol": 399.03}], "agreement": {"margin": 0.1, "all methods": {"on_each_member's_sign": {"agree": 4, "disagree": 0}, "on_each_pair's_order": {"agree": 5, "disagree": 0, "too_close_to_tell": 1}}, "RPBE against r²SCAN": {"on_each_member's_sign": {"agree": 4, "disagree": 0}, "on_each_pair's_order": {"agree": 5, "disagree": 0, "too_close_to_tell": 1}, "mean_difference": 0.015, "mean_absolute_difference_as_percent_of_the_mean_size": 0.0, "mean_absolute_difference_in_changes_between_members_as_percent_of_their_mean_size": 0.9}, "PBEsol against r²SCAN": {"on_each_member's_sign": {"agree": 4, "disagree": 0}, "on_each_pair's_order": {"agree": 5, "disagree": 0, "too_close_to_tell": 1}, "mean_difference": 0.187, "mean_absolute_difference_as_percent_of_the_mean_size": 0.0, "mean_absolute_difference_in_changes_between_members_as_percent_of_their_mean_size": 1.9}}}, {"quantity": "shift from free Ta(NMe2)5's N bonded to 2 C and Ta, in eV", "methods_and_checks": ["Plane-wave PAW DFT in VASP 6.6.1, as the difference of total energies with and without a core hole, corrected on a surface for the hole's periodic images. Each functional takes the same structure, which r²SCAN+rVV10 in our DFT code relaxed, mostly from a learned potential's proposal. Each element's binding energies are tied to one measured line, so the functionals' agreement on their size shows little, and it's their changes between members that test them. The runs have a frozen core, and on our test molecules r²SCAN's 2p shifts of Al, Si, P and S were on average 6 to 7% larger than all-electron PySCF's, by up to 0.6 eV, and some metals' were off by as large a share or more. A small shift whose initial- and final-state parts nearly cancel can be off by a larger one. A member with unlike atoms of an element gives the sort that its note names. Unless the quantity names an element, that atom can be of another element from one member to the next, as the one that binds comes first. Outside metals each face has its own zero, its vacuum level, so a change of binding energy between faces includes that of their potentials, and spectra wouldn't show it as it stands. Members can differ in their site and coverage, and their own records have the known errors."], "members": [{"member": "bare C54-TiSi₂(001)", "note": "1s of N in C2H6N, bonded to 2 C, and to Ti of the surface; counted from free Ta(NMe2)5's N bonded to 2 C and Ta (the mean of 5 such atoms, at 402.88 eV in r²SCAN, which lie from 402.74 to 403.32); its sort is unchecked against measurements", "r²SCAN": -1.48, "RPBE": -1.52, "PBEsol": -1.37}, {"member": "bare CoSi₂(111), ending in a Si–Co–Si trilayer", "note": "1s of N in C2H6N, bonded to 2 C, and to Si of the surface; counted from free Ta(NMe2)5's N bonded to 2 C and Ta (the mean of 5 such atoms, at 402.88 eV in r²SCAN, which lie from 402.74 to 403.32); its sort is unchecked against measurements", "r²SCAN": 0.42, "RPBE": 0.26, "PBEsol": 0.34}, {"member": "bare NiSi(010), in the setting Pnma, whose b is the shortest axis", "note": "1s of N in C2H6N, bonded to 2 C, and to Si and Ni of the surface; counted from free Ta(NMe2)5's N bonded to 2 C and Ta (the mean of 5 such atoms, at 402.88 eV in r²SCAN, which lie from 402.74 to 403.32); its sort is unchecked against measurements", "r²SCAN": 0.74, "RPBE": 0.63, "PBEsol": 0.75}, {"member": "bare RuAl(110)", "note": "1s of N in C2H5N, bonded to 2 C, and to Al and Ru of the surface; counted from free Ta(NMe2)5's N bonded to 2 C and Ta (the mean of 5 such atoms, at 402.88 eV in r²SCAN, which lie from 402.74 to 403.32); its sort is unchecked against measurements", "r²SCAN": 0.7, "RPBE": 0.61, "PBEsol": 0.78}], "agreement": {"margin": 0.1, "all methods": {"on_each_member's_sign": {"agree": 4, "disagree": 0}, "on_each_pair's_order": {"agree": 5, "disagree": 0, "too_close_to_tell": 1}}, "RPBE against r²SCAN": {"on_each_member's_sign": {"agree": 4, "disagree": 0}, "on_each_pair's_order": {"agree": 5, "disagree": 0, "too_close_to_tell": 1}, "mean_difference": -0.1, "mean_absolute_difference_as_percent_of_the_mean_size": 12.0, "mean_absolute_difference_in_changes_between_members_as_percent_of_their_mean_size": 5.5}, "PBEsol against r²SCAN": {"on_each_member's_sign": {"agree": 4, "disagree": 0}, "on_each_pair's_order": {"agree": 5, "disagree": 0, "too_close_to_tell": 1}, "mean_difference": 0.03, "mean_absolute_difference_as_percent_of_the_mean_size": 8.4, "mean_absolute_difference_in_changes_between_members_as_percent_of_their_mean_size": 9.2}}}, {"quantity": "C 1s binding energy from the Fermi level, in eV", "methods_and_checks": ["Plane-wave PAW DFT in VASP 6.6.1, as the difference of total energies with and without a core hole, corrected on a surface for the hole's periodic images. Each functional takes the same structure, which r²SCAN+rVV10 in our DFT code relaxed, mostly from a learned potential's proposal. Each element's binding energies are tied to one measured line, so the functionals' agreement on their size shows little, and it's their changes between members that test them. The runs have a frozen core, and on our test molecules r²SCAN's 2p shifts of Al, Si, P and S were on average 6 to 7% larger than all-electron PySCF's, by up to 0.6 eV, and some metals' were off by as large a share or more. A small shift whose initial- and final-state parts nearly cancel can be off by a larger one. A member with unlike atoms of an element gives the sort that its note names. Unless the quantity names an element, that atom can be of another element from one member to the next, as the one that binds comes first. Outside metals each face has its own zero, its vacuum level, so a change of binding energy between faces includes that of their potentials, and spectra wouldn't show it as it stands. Members can differ in their site and coverage, and their own records have the known errors."], "members": [{"member": "bare C54-TiSi₂(001)", "note": "1s of C in C8H24N4Ta, bonded to 3 H and N, and to Ti of the surface; its sort is unchecked against measurements", "r²SCAN": 285.96, "RPBE": 285.88, "PBEsol": 285.88}, {"member": "bare CoSi₂(111), ending in a Si–Co–Si trilayer", "note": "1s of C in C2H6N, bonded to 3 H and N; its sort is unchecked against measurements", "r²SCAN": 285.23, "RPBE": 285.24, "PBEsol": 285.24}, {"member": "bare NiSi(010), in the setting Pnma, whose b is the shortest axis", "note": "1s of C in C8H24N4Ta, bonded to 3 H and N; its own record has a doubt; its sort is unchecked against measurements", "r²SCAN": 286.39, "RPBE": 286.34, "PBEsol": 286.33}, {"member": "bare RuAl(110)", "note": "1s of C in C2H5N, bonded to 2 H and N, and to Ru of the surface; its sort is unchecked against measurements", "r²SCAN": 284.81, "RPBE": 284.82, "PBEsol": 284.92}], "agreement": {"margin": 0.1, "all methods": {"on_each_member's_sign": {"agree": 4, "disagree": 0}, "on_each_pair's_order": {"agree": 6, "disagree": 0}}, "RPBE against r²SCAN": {"on_each_member's_sign": {"agree": 4, "disagree": 0}, "on_each_pair's_order": {"agree": 6, "disagree": 0}, "mean_difference": -0.0275, "mean_absolute_difference_as_percent_of_the_mean_size": 0.0, "mean_absolute_difference_in_changes_between_members_as_percent_of_their_mean_size": 6.0}, "PBEsol against r²SCAN": {"on_each_member's_sign": {"agree": 4, "disagree": 0}, "on_each_pair's_order": {"agree": 6, "disagree": 0}, "mean_difference": -0.005, "mean_absolute_difference_as_percent_of_the_mean_size": 0.0, "mean_absolute_difference_in_changes_between_members_as_percent_of_their_mean_size": 11.7}}}, {"quantity": "shift from free Ta(NMe2)5's C bonded to 3 H and N, in eV", "methods_and_checks": ["Plane-wave PAW DFT in VASP 6.6.1, as the difference of total energies with and without a core hole, corrected on a surface for the hole's periodic images. Each functional takes the same structure, which r²SCAN+rVV10 in our DFT code relaxed, mostly from a learned potential's proposal. Each element's binding energies are tied to one measured line, so the functionals' agreement on their size shows little, and it's their changes between members that test them. The runs have a frozen core, and on our test molecules r²SCAN's 2p shifts of Al, Si, P and S were on average 6 to 7% larger than all-electron PySCF's, by up to 0.6 eV, and some metals' were off by as large a share or more. A small shift whose initial- and final-state parts nearly cancel can be off by a larger one. A member with unlike atoms of an element gives the sort that its note names. Unless the quantity names an element, that atom can be of another element from one member to the next, as the one that binds comes first. Outside metals each face has its own zero, its vacuum level, so a change of binding energy between faces includes that of their potentials, and spectra wouldn't show it as it stands. Members can differ in their site and coverage, and their own records have the known errors."], "members": [{"member": "bare C54-TiSi₂(001)", "note": "1s of C in C8H24N4Ta, bonded to 3 H and N, and to Ti of the surface; counted from free Ta(NMe2)5's C bonded to 3 H and N; its sort is unchecked against measurements", "r²SCAN": -0.95, "RPBE": -1.05, "PBEsol": -0.92}, {"member": "bare CoSi₂(111), ending in a Si–Co–Si trilayer", "note": "1s of C in C2H6N, bonded to 3 H and N; counted from free Ta(NMe2)5's C bonded to 3 H and N; its sort is unchecked against measurements", "r²SCAN": -0.15, "RPBE": -0.29, "PBEsol": -0.21}, {"member": "bare NiSi(010), in the setting Pnma, whose b is the shortest axis", "note": "1s of C in C8H24N4Ta, bonded to 3 H and N; counted from free Ta(NMe2)5's C bonded to 3 H and N; its own record has a doubt; its sort is unchecked against measurements", "r²SCAN": 0.44, "RPBE": 0.29, "PBEsol": 0.41}, {"member": "bare RuAl(110)", "note": "1s of C in C2H5N, bonded to 2 H and N, and to Ru of the surface; counted from free Ta(NMe2)5's C bonded to 3 H and N; its sort is unchecked against measurements", "r²SCAN": -1.11, "RPBE": -1.19, "PBEsol": -0.93}], "agreement": {"margin": 0.1, "all methods": {"on_each_member's_sign": {"agree": 4, "disagree": 0}, "on_each_pair's_order": {"agree": 5, "disagree": 0, "too_close_to_tell": 1}}, "RPBE against r²SCAN": {"on_each_member's_sign": {"agree": 4, "disagree": 0}, "on_each_pair's_order": {"agree": 6, "disagree": 0}, "mean_difference": -0.117, "mean_absolute_difference_as_percent_of_the_mean_size": 17.7, "mean_absolute_difference_in_changes_between_members_as_percent_of_their_mean_size": 4.6}, "PBEsol against r²SCAN": {"on_each_member's_sign": {"agree": 4, "disagree": 0}, "on_each_pair's_order": {"agree": 5, "disagree": 0, "too_close_to_tell": 1}, "mean_difference": 0.03, "mean_absolute_difference_as_percent_of_the_mean_size": 11.3, "mean_absolute_difference_in_changes_between_members_as_percent_of_their_mean_size": 14.3}}}, {"quantity": "shift from the substrate's own line, of a surface atom that the species has changed, in eV", "methods_and_checks": ["Plane-wave PAW DFT in VASP 6.6.1, as the difference of total energies with and without a core hole, corrected on a surface for the hole's periodic images. Each functional takes the same structure, which r²SCAN+rVV10 in our DFT code relaxed, mostly from a learned potential's proposal. Each element's binding energies are tied to one measured line, so the functionals' agreement on their size shows little, and it's their changes between members that test them. The runs have a frozen core, and on our test molecules r²SCAN's 2p shifts of Al, Si, P and S were on average 6 to 7% larger than all-electron PySCF's, by up to 0.6 eV, and some metals' were off by as large a share or more. A small shift whose initial- and final-state parts nearly cancel can be off by a larger one. A member with unlike atoms of an element gives the sort that its note names. Unless the quantity names an element, that atom can be of another element from one member to the next, as the one that binds comes first. Outside metals each face has its own zero, its vacuum level, so a change of binding energy between faces includes that of their potentials, and spectra wouldn't show it as it stands. Members can differ in their site and coverage, and their own records have the known errors."], "members": [{"member": "bare C54-TiSi₂(001)", "note": "2p3/2 of surface Ti bonded to 8 Si, and to N of the species; its sort is unchecked against measurements", "r²SCAN": 0.9, "RPBE": 0.83, "PBEsol": 0.81}, {"member": "bare CoSi₂(111), ending in a Si–Co–Si trilayer", "note": "2p3/2 of surface Co bonded to 7 Si, and to Ta of the species; its sort is unchecked against measurements", "r²SCAN": -0.01, "RPBE": -0.04, "PBEsol": -0.04}, {"member": "bare NiSi(010), in the setting Pnma, whose b is the shortest axis", "note": "2p3/2 of surface Ni bonded to 4 Si, and to N and Ta of the species; its sort is unchecked against measurements", "r²SCAN": -0.56, "RPBE": -0.55, "PBEsol": -0.53}, {"member": "bare RuAl(110)", "note": "3d5/2 of surface Ru bonded to H, 6 Al and 4 Ru, and to C and N of the species; its sort is unchecked against measurements", "r²SCAN": 0.96, "RPBE": 0.9, "PBEsol": 0.86}], "agreement": {"margin": 0.1, "all methods": {"on_each_member's_sign": {"agree": 3, "disagree": 0, "too_close_to_tell": 1}, "on_each_pair's_order": {"agree": 5, "disagree": 0, "too_close_to_tell": 1}}, "RPBE against r²SCAN": {"on_each_member's_sign": {"agree": 3, "disagree": 0, "too_close_to_tell": 1}, "on_each_pair's_order": {"agree": 5, "disagree": 0, "too_close_to_tell": 1}, "mean_difference": -0.0375, "mean_absolute_difference_as_percent_of_the_mean_size": 7.0, "mean_absolute_difference_in_changes_between_members_as_percent_of_their_mean_size": 4.9}, "PBEsol against r²SCAN": {"on_each_member's_sign": {"agree": 3, "disagree": 0, "too_close_to_tell": 1}, "on_each_pair's_order": {"agree": 5, "disagree": 0, "too_close_to_tell": 1}, "mean_difference": -0.0475, "mean_absolute_difference_as_percent_of_the_mean_size": 10.3, "mean_absolute_difference_in_changes_between_members_as_percent_of_their_mean_size": 8.2}}}]}